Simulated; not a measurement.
{"formula": "Ti3Zn2O", "space_group": "P4_132", "property": "phonon-limited electrical resistivity", "method": {"name": "An attempt at harmonic phonons and their coupling to each spin's electrons by linear response in PBEsol, without spin–orbit coupling", "program": "dft", "known_error": "It leaves out magnons and disorder of the spins, and in our tests it gave 0.24 to 0.79 times the measured resistivities of seven magnets that are ordered at 300 K, and Fe's current a polarisation of 21%, against 77% measured in a film (arXiv:2412.20531)."}, "notes": ["It's in PBEsol since we don't run r²SCAN's linear response on magnets."], "caution": "The crystal's structure or ground state is in some doubt; see the notes after the results.", "values": {"resistivity_300K_microohm_cm": null}, "structure": {"cell": {"a": 6.808}, "sites": [["Ti", "12d", 0.125, 0.2084, 0.4584], ["Zn", "8c", 0.0717, 0.0717, 0.0717], ["O", "4a", 0.375, 0.375, 0.375]], "relaxed_in": "r²SCAN", "starting_structure": "a calculated one from the Alexandria database"}, "ground_state": {"method": "r²SCAN", "program": "dft", "energy_above_hull_meV_per_atom": 0, "magnetic_order": "ferromagnetic", "kind_of_order_is_decided_in_this_method": false}, "notes_on_the_results": {"notes": ["No value is given. PBEsol loses its moments, so the response would be of another state than the ground state's. Either state may be the real one.", "The remaining notes are on the crystal's structure and ground state.", "The magnetic order is undecided, since the lowest states are too close to rank with confidence. DFT often gives a metal weak moments that the real one lacks, so this one's may not be real."]}, "run_times": {"this_property": ["PBEsol single point (24 atoms, 32 k-points, spin-polarised): 11 s on 4 vCPUs (Intel Xeon 6975P-C).", "PBEsol relaxation (24 atoms, 128 k-points, spin-polarised, 6 steps): 22 s on 16 vCPUs (AMD EPYC).", "PBEsol single point (24 atoms, 500 k-points): 50 s on 4 vCPUs (Intel Xeon).", "PBEsol single point (24 atoms, 500 k-points, spin-polarised): 61 s on 16 vCPUs (Intel Xeon).", "Together these used 26 vCPU-minutes."]}}